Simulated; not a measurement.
{"formula": "C10H2I2O2S2", "space_group": "P2_1/c", "property": "spin–orbit splittings at the band edges", "method": {"name": "r²SCAN with spin–orbit coupling", "program": "dft", "known_error": "In our tests on 11 semiconductors with no atom heavier than tellurium, r²SCAN's split-off energies were typically 5% under the measured ones (in Carrier and Wei, arXiv:cond-mat/0403409), while its gaps are usually too narrow, and its spin splittings have had only one test against measurement (Sakano et al., arXiv:1205.3005)."}, "notes": ["The bands, and so the gap, were made self-consistent with spin–orbit coupling, with no atom moved.", "The crystal has an inversion, which with time reversal keeps every level twofold, so no band's spins are split.", "Coordinates of k are in the reciprocal axes of the conventional cell."], "caution": "The crystal's structure or ground state is in some doubt; see the notes after the results.", "structure": {"cell": {"a": 4.109, "b": 6.634, "c": 21.345, "beta": 99.88}, "sites": [["C", "4e", 0.0635, 0.1608, 0.1267], ["C", "4e", 0.0704, 0.6839, 0.9703], ["C", "4e", 0.1131, 0.6442, 0.4339], ["C", "4e", 0.1376, 0.0409, 0.563], ["C", "4e", 0.2311, 0.6481, 0.0368], ["H", "4e", 0.2701, 0.5171, 0.4503], ["O", "4e", 0.4301, 0.7339, 0.5665], ["S", "4e", 0.2783, 0.1166, 0.6396], ["I", "4e", 0.0644, 0.5457, 0.6991]], "relaxed_in": "r²SCAN+rVV10", "starting_structure": "a measured one from the Crystallography Open Database"}, "values": {"r²SCAN_gap_without_the_coupling_eV": 1.08, "r²SCAN_gap_with_the_coupling_eV": 1.05, "valence_top_at": "Γ", "conduction_bottom_at": "near k = (0, 0.33, 0)", "valence_spin_splitting_meV": 0, "valence_spin_splitting_coefficient_α_eV_Å": 0, "conduction_spin_splitting_meV": 0, "conduction_spin_splitting_coefficient_α_eV_Å": 0}, "ground_state": {"method": "r²SCAN+rVV10", "program": "dft", "energy_above_hull_meV_per_atom": 322, "magnetic_order": "none"}, "notes_on_the_results": {"notes": ["Without the coupling, neither edge is a threefold level that lies clear of the other bands, so no split-off energy is given.", "The remaining notes are on the crystal's structure and ground state.", "In our tests on crystals of molecules, so narrow a gap in r²SCAN+rVV10 was typically 25 to 40% narrower than HSE06's, which may itself be too narrow."]}, "run_times": {"this_property": ["r²SCAN single point (36 atoms, 18 k-points): 19 s on 4 vCPUs (Intel Xeon).", "r²SCAN single point (36 atoms, 80 k-points): 11 s on 16 vCPUs (AMD EPYC).", "r²SCAN single point with band energies, 2 runs (36 atoms, 18 k-points): 7 s (bands at 14 k-points) and 14 s (bands at 54 k-points) on 16 vCPUs (AMD EPYC).", "r²SCAN+SOC single point with band energies (36 atoms, 18 k-points, with a search for the band edges over many further k-points): 29 s on 16 vCPUs (Intel Xeon).", "Together these used 18 vCPU-minutes."]}}